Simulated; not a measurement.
{"formula": "Mg2PN3", "space_group": "Cmc2_1", "property": "point defect", "of": {"defect": "interstitial Li"}, "method": {"name": "r²SCAN supercell at one k-point, searched from several starting structures in PBEsol, corrected for its size, and set against HSE06's band edges", "program": "VASP 6.6.1, with our DFT code for the band edges and the permittivity, and pydefect 0.10.1 for the correction", "known_error": "This sort of defect wasn't checked systematically, but donors' levels deeper than 0.1 eV were 0.4 eV from measured ones on average, and anion vacancies' 0.6 eV; formation energies were 0.5 eV off for Schottky and Frenkel pairs, nearly all in halides, and a like calculation of neutral oxygen vacancies was 0.8 eV off."}, "notes": ["Charges from +1 to −1 were calculated, in a supercell of 72 atoms whose images lie 9.7 Å apart. There, at one mean-value k-point, away from Γ, VASP relaxed six defect structures with PBEsol, and then, with r²SCAN, the best at each charge that the defect held. A relaxation stops, often at its first step in the second functional, once it is predicted to gain under 4 meV more in the first or 8 meV in the second, and that gain is counted. One that runs out of steps may have up to 50 meV left. The size correction (after Kumagai and Oba) uses a static permittivity of 7.4 to 12.8 by axis.", "Only its likeliest places were calculated, so a lower one may have been missed. Only the nearest neighbours are listed, so longer bonds may be left out. HSE06 often makes so wide a gap too narrow, by a few tenths of an eV or, in the widest, by over 2 eV, so levels may lie further from one edge or both than is given, and one just inside the true gap may be missed. The edges' error also passes into the formation energies of charged states, and of those with a shallow or localised carrier.", "The remaining notes are on the crystal's structure and ground state.", "The gap in r²SCAN is typically 20 to 30% too narrow, by our tests."], "caution": "Some of these results are doubtful; see the notes after them.", "values": {"host_band_gap_eV": 5.06, "stable_charges": [1, 0], "further_charges_may_be_stable": true, "transition_levels": [{"charges": "+1/0", "above_valence_band_eV": null, "below_conduction_band_eV": null}], "formation_energy_with_fermi_level_at_valence_band_top_eV": {"+1": -0.54, "0": null, "-1": 8.82}, "formation_energy_with_fermi_level_in_mid_gap_eV": 1.99, "growth_for_these_energies": {"favours_the_defect": "most", "chemical_potentials_from_elements_at_0_K_eV": {"Li": -0.52}, "in_equilibrium_with": ["solid Mg₃N₂ from the Materials Project", "solid Li₃P from the Materials Project", "solid Li₇PN₄ from the Materials Project"]}, "unpaired_electrons": {"+1": 0, "0": 1}}, "structure": {"cell": {"a": 9.723, "b": 5.653, "c": 4.708}, "sites": [["Mg", "8b", 0.1633, 0.1662, 0], ["P", "4a", 0, 0.338, 0.478], ["N", "4a", 0, 0.3901, 0.1236], ["N", "8b", 0.1405, 0.1968, 0.5498]], "relaxed_in": "r²SCAN", "starting_structure": "a calculated one from the Materials Project"}, "ground_state": {"method": "r²SCAN", "program": "our DFT code", "energy_above_hull_meV_per_atom": 0, "magnetic_order": "none"}, "notes_on_the_results": {"notes": ["Aligned by the mean electrostatic potential, HSE06's valence-band top lies 0.64 eV below r²SCAN's, and its conduction-band bottom 0.12 eV above r²SCAN's, whose gap is 4.30 eV with the supercell's settings. Unless it is said below, a deep level stays put while those edges move, so its depth changes by that edge's shift.", "It isn't known whether the defect can turn negative.", "At a charge of +1, it has 5 N at 2.00 to 2.40 Å, 4 Mg at 2.24 to 2.41 Å and 1 P at 2.33 Å. At a charge of 0 the defect has the localised electron. 28% of its orbital is on one P, with 52% in all on four N nearby. The P's 4 bonds to N, of 1.59 to 1.72 Å, lengthen by between 0.05 and 0.24 Å. The P moves 0.32 Å relative to those neighbours.", "At a charge of −1 it or the atoms near it can rearrange, but the best such structure that was found misses being stable by 0.02 eV where it comes nearest: it has 3 N at 1.95 to 2.22 Å, 2 P at 2.18 to 2.21 Å and 1 Mg at 2.37 Å, and one N atom has moved 0.8 Å off its site.", "From its element at 0 K, whatever else that would form, it costs 0.52 eV less.", "The following capture's numbers are only for information, and aren't settled, since the energy of one of its two charges isn't. At a charge of 0 the defect can capture a hole from the valence-band top, which frees 4.27 eV. The atoms then move, by 2.5 amu^½ Å in mass-weighted distance, and give 2.30 eV to phonons, so the emission peaks at 1.97 eV. Of that relaxation, 0.29 eV is the correction for the cell's size, mostly for the ions' polarisation beyond it. The motion and its forces are only those within the cell. By the forces that set off that motion, the phonons' mean energy is 70 meV, and so the Huang–Rhys factor is 33. That makes the band 0.94 eV wide at half its height in the cold, and 1.01 eV at 300 K. The two states' parabolas cross 0.42 eV up, which is the classical barrier to capture without light. Any error in HSE06's gap passes into these energies.", "At a charge of 0 the electron is loosely trapped. In our tests such ones came out up to 1.1 eV deeper than in HSE06, so that charge's energy and levels aren't settled.", "These numbers aren't settled, and are only for information. With the Fermi level at the valence-band top, the formation energy came out at 3.73 eV at a charge of 0. A localised carrier's energy is from an orbital of the distorted cell without it, and moves with its band edge from r²SCAN to HSE06. Counted from the valence-band top, the runs put the level (+1/0) at 4.27 eV.", "N₂ is taken as no richer than at 1000 K and 1 bar, and all else is at 0 K. With the Fermi level less than 0.54 eV above the valence-band top its energy is below zero, so it would form until it had pushed the Fermi level back."]}, "run_times": {"this_property": ["Our DFT code, r²SCAN single point (12 atoms, 72 k-points): 4 s on 4 vCPUs (AMD EPYC).", "Our DFT code, HSE06 single point with band energies (12 atoms, 48 k-points, bands at 5 k-points): 20 s on 16 vCPUs (AMD EPYC).", "Our DFT code, r²SCAN single point with band energies (12 atoms, 126 k-points, bands at 4 k-points): 8 s on 4 vCPUs (AMD EPYC).", "Our DFT code, r²SCAN DFPT Γ-point phonons, permittivity and Born charges with their ground state (12 atoms, 72 k-points, further k-points of its own for the field's response): 19 s on 16 vCPUs (Intel Xeon).", "pydefect, finite-size charge corrections, 12 runs: 2 to 3 s each on 4 vCPUs (AMD EPYC), summing to 26 s.", "Its runs, timed or not, include those on the perfect crystal, and any on an element, but not those behind its hull of competing phases."]}}